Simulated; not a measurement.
{"formula": "C12H8FeN2", "space_group": "P2_1/m", "property": "spin–orbit splittings at the band edges", "method": {"name": "r²SCAN with spin–orbit coupling", "program": "dft", "known_error": "In our tests on 11 semiconductors with no atom heavier than tellurium, r²SCAN's split-off energies were typically 5% under the measured ones (in Carrier and Wei, arXiv:cond-mat/0403409), while its gaps are usually too narrow, and its spin splittings have had only one test against measurement (Sakano et al., arXiv:1205.3005)."}, "notes": ["The bands, and so the gap, were made self-consistent with spin–orbit coupling, with no atom moved.", "The crystal has an inversion, which with time reversal keeps every level twofold, so no band's spins are split.", "Coordinates of k are in the reciprocal axes of the conventional cell.", "The remaining notes are on the crystal's structure and ground state.", "In a crystal of molecules, the gap in r²SCAN+rVV10 was typically 35 to 45% narrower than by G₀W₀ in our tests."], "values": {"r²SCAN_gap_without_the_coupling_eV": 2.79, "r²SCAN_gap_with_the_coupling_eV": 2.78, "valence_top_at": "zone-boundary point k = (0, 0, 0.5)", "conduction_bottom_at": "near k = (0.42, 0, −0.5)", "valence_spin_splitting_meV": 0, "valence_spin_splitting_coefficient_α_eV_Å": 0, "conduction_spin_splitting_meV": 0, "conduction_spin_splitting_coefficient_α_eV_Å": 0}, "structure": {"cell": {"a": 6.424, "b": 11.262, "c": 6.733, "beta": 111.77}, "sites": [["N", "4f", 0.0551, 0.0511, 0.2562], ["H", "2e", 0.8653, 0.25, 0.96], ["H", "2e", 0.9394, 0.25, 0.4467], ["H", "4f", 0.1758, 0.1294, 0.7901], ["H", "4f", 0.3175, 0.5566, 0.611], ["H", "4f", 0.3947, 0.557, 0.1013], ["Fe", "2e", 0.5165, 0.25, 0.1125], ["C", "2e", 0.6852, 0.25, 0.9097], ["C", "2e", 0.7618, 0.25, 0.412], ["C", "4f", 0.2093, 0.112, 0.2863], ["C", "4f", 0.3195, 0.1866, 0.8189], ["C", "4f", 0.3743, 0.6472, 0.6209], ["C", "4f", 0.3984, 0.1853, 0.3278], ["C", "4f", 0.454, 0.6476, 0.1243]], "relaxed_in": "r²SCAN+rVV10", "starting_structure": "a measured one from the Crystallography Open Database"}, "ground_state": {"method": "r²SCAN+rVV10", "program": "dft", "energy_above_hull_meV_per_atom": 291, "magnetic_order": "none"}, "notes_on_the_results": {"notes": ["Without the coupling, neither edge is a threefold level that lies clear of the other bands, so no split-off energy is given."]}, "run_times": {"this_property": ["r²SCAN single point (46 atoms, 18 k-points): 14 s on 4 vCPUs (Intel Xeon).", "r²SCAN single point (46 atoms, 90 k-points): 15 s on 16 vCPUs (Intel Xeon).", "r²SCAN single point with band energies, 3 runs (46 atoms, 18 k-points): from 12 s (bands at 50 k-points) to 15 s (bands at 82 k-points) on 16 vCPUs (Intel Xeon), summing to 40 s.", "r²SCAN+SOC single point with band energies (46 atoms, 18 k-points, with a search for the band edges over many further k-points): 22 s on 16 vCPUs (Intel Xeon).", "Together these used 21 vCPU-minutes."]}}